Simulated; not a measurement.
{"formula": "LaRh2B2", "space_group": "I4/mmm", "property": "orbital make-up of the electronic states", "method": {"name": "r²SCAN, with Löwdin's projections of the states", "program": "our DFT code", "known_error": "In our tests on 61 crystals, our DFT code and VASP agreed within 0.05 eV on a centre and 1 point on a share nine times in ten, but another choice of orbitals often changes a share by 10 to 60% of itself, and typically moves a centre by 0.1 eV, or by 0.3 for an early metal's d and 0.7 for a metal's p."}, "notes": ["Our DFT code projects the states on free atoms' orbitals, made orthogonal by Löwdin's method, and our own script averages over energy, so counts and shares are approximate.", "A shell's centre is the mean energy of the middle 80% of its filled states, over all its element's atoms, and its marks are the means around their 10% and 90% points. Its count includes its share of the bonds, so a formally empty shell has one too.", "Energies are from the Fermi level, and states are counted down to −12 eV, or −17 for La 5d and B 2p. A shell may have gaps between its marks, so its centre is a mean and needn't be a level. Weight in a distant band can pull a mark far out, and the centre too.", "Densities of states are of both spins, and are converged to about 5%, except beside narrow peaks and in dips. Those at the Fermi level are averaged over about 0.1 eV, so beside a steep edge they take in its tail.", "The rest of the states lies in shells that aren't named, such as most elements' outer s, or in no orbital, as between the atoms. Most metals' empty p shells aren't projected on, so their neighbours' counts and shares take in part of that weight.", "The d shell of La is wide enough to take in part of the neighbours' states, so its weight in the filled states and at the Fermi level can be too high.", "The f shell of La is empty in the free atom, so its count is mixed in from other states, and its weight in the filled states and at the Fermi level depends much on the projection."], "caution": "The crystal's structure or ground state is in some doubt; see the notes after the results.", "structure": {"cell": {"a": 3.854, "c": 10.331}, "sites": [["La", "2a", 0, 0, 0], ["Rh", "4d", 0, 0.5, 0.25], ["B", "4e", 0, 0, 0.3375]], "relaxed_in": "r²SCAN", "starting_structure": "a calculated one from the Alexandria database"}, "values": {"filled_shells": {"La 5d": {"electrons_per_atom": 1.9, "centre_eV": -2.81, "lower_mark_eV": -7.2, "upper_mark_eV": -0.3}, "La 4f": {"electrons_per_atom": 0.2, "centre_eV": -2.1, "lower_mark_eV": -5.6, "upper_mark_eV": -0.2}, "Rh 4d": {"electrons_per_atom": 8.1, "centre_eV": -3.64, "lower_mark_eV": -6.5, "upper_mark_eV": -1.6}, "B 2p": {"electrons_per_atom": 2.3, "centre_eV": -3.55, "lower_mark_eV": -5.8, "upper_mark_eV": -0.9}}, "states_at_the_fermi_level_per_eV_per_atom": 0.3, "mean_states_per_eV_per_atom_in_ranges_from_the_fermi_level": {"−1.5 to 0 eV": 0.41, "−0.3 to 0 eV": 0.38, "0 to 0.3 eV": 0.27, "0 to 1.5 eV": 0.46}, "shares_at_the_fermi_level_percent": {"La 5d": 36, "Rh 4d": 27, "B 2p": 24, "La 4f": 6, "the rest": 9}, "states_at_the_fermi_level_per_eV_per_atom_of_its_element": {"La 5d": 0.53, "La 4f": 0.084, "Rh 4d": 0.2, "B 2p": 0.18}}, "ground_state": {"method": "r²SCAN", "program": "our DFT code", "energy_above_hull_meV_per_atom": 36, "magnetic_order": "none"}, "notes_on_the_results": {"notes": ["Within 1.5 eV of the Fermi level the density of states, per eV and atom and averaged over about 0.1 eV, is highest (0.95) at the upper end of that range. Within 1.5 eV of the Fermi level it is lowest (0.26) at +0.25 eV.", "The remaining notes are on the crystal's structure and ground state.", "The crystal lies 36 meV per atom above another structure of this formula, one from OQMD in space group Fddd."]}, "run_times": {"this_property": ["Our DFT code, r²SCAN single point with density of states (5 atoms, 10×10×10 k-mesh, 18×18×18 k-mesh for the density of states): 31 s on 4 vCPUs (AMD EPYC)."]}}